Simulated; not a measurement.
{"step": "CoCl2* + Zn* → CoCl* + ZnCl*", "face": "Co(0001)", "about": "Part of a network of reactions for the thermal atomic layer deposition of Co on itself. The slab was cut from the crystal at rev-vdW-DF2's lattice (a = 2.478, c = 4.003 Å), and is 6.0 Å thick, with its lowest 50% of atoms held. It's a magnet in rev-vdW-DF2, with up to 1.7 μB on an atom, and the learned potentials that proposed its structures take no spin. In rev-vdW-DF2's tests of this slab with Cl, CO and an adatom, a finer k-mesh than the energies' moved an energy of adsorption by up to 0.02 eV (1.2%), a wider cell (where the site was the same) by 0.01 eV (0.7%), and more held layers by 0.02 eV (0.9%), where the percentages are of those energies' mean size. r²SCAN+rVV10 makes the clean slab a stronger magnet than rev-vdW-DF2 does (1.80 μB an atom against 1.67), and can stand apart on it: counted from CH₄ and H₂, it puts a C atom 0.67 eV higher, against at most 0.13 on the pure metals without spin.", "method": "Plane-wave PAW DFT in our DFT code. rev-vdW-DF2 made the structures and vibrations, from starts that learned potentials proposed, and r²SCAN+rVV10, optB88-vdW and RPBE are single points on those structures. optB88-vdW is close kin to rev-vdW-DF2, so their agreement shows little, and RPBE has no dispersion, so it binds large fragments too weakly. A star marks what is adsorbed. Each fragment is alone in its cell on a clean face, where a film that grows is crowded and rough. Energies are electronic, with no zero-point energy unless they say so. The slab is Co64, with its lowest 32 atoms held, in a cell of 0.85 nm² by 22.5 Å, with a dipole correction. Its k-mesh is 2×2 shifted for structures and 3×3 shifted for energies, which are extrapolated from a Gaussian smearing of 0.2 eV. Each energy had a search for lower electronic states. rev-vdW-DF2's also tested for a magnet, and the other methods have spin only where it found one. Wavenumbers are with the slab held still, so by the reduced mass the stretch of a bond to one of its atoms is too low, by up to about half where that atom is much the lighter. Reactants and products are each at their lowest found, and apart, from runs that aren't among those timed here. For a metal complex that any cycle doses, a whole silane, H2, O2, O3 and N2O, that is only among the forms in which it lands from the gas. Atoms count as bonded within 1.22 times the sum of their covalent radii plus 0.1 Å, and hollows of different stacking aren't told apart.", "search": "The learned potential PET-MAD began 36 scans and 80 guesses with the bonds half made, and refined the lowest, which it also tried at 24 other places. Another learned potential climbed from 32 copies of the lowest tops. DFT tried 3 of the lowest paths, and a lower one may exist. Moves between sites and conformers are taken to be faster than the step. One calculator jumped between all these structures, which is the likely cause of any warning on its trajectory's energy.", "known_errors": ["Against 15 barriers of small molecules on Ru, Rh, Ir and NiAl, derived from measurements (three are those of functionals that match molecular beams, one of them RPBE), the mean absolute error was 0.41 eV (46% of the mean size) in rev-vdW-DF2, 0.50 (55%) in r²SCAN+rVV10, 0.35 (39%) in optB88-vdW and 0.16 (18%) in RPBE. On average rev-vdW-DF2 put the 7 from the gas 0.56 eV (77%) too low, the 5 splittings on the surface 0.29 eV (31%) too low and the 3 recombinations 0.28 eV (22%) too high. In rev-vdW-DF2, 29 differences between them of over 0.2 eV (0.87 on average) were 58% off, and 86% had the right sign. So rev-vdW-DF2 missed our pass mark (0.2 eV and 25%, with differences under 50% off and 85% right in sign). RPBE met it. Trends between faces are barely tested. No measured case had a halogen, a precursor or a large ligand, or was on Mo or a silicide.", "In all 26 whole reactions that were checked against tabulated enthalpies (of metal halides, carbonyls and RuO₄), all four methods put the way from the gaseous precursor to the film too far uphill, by a mean 1.6 to 1.9 eV a molecule (47% to 57% of the mean size). Their spread doesn't show this error, and how it's shared among the steps is unknown.", "A random 162 steps were searched again on PET-MAD alone, about three times as hard and from another seed. In rev-vdW-DF2 its top was over 0.1 eV lower (about 14% of a typical barrier) in 24, and that much higher in 11. Only 10 of the lower ones were converged saddles that lead to the products, and those were at most 0.5 eV lower.", "As a test of the program alone, VASP made r²SCAN+rVV10 single points on the same structures for 1099 steps of smaller fragments without spin. Its barriers differed from our DFT code's by a mean 0.004 eV (0.6% of their mean size), and by at most 0.03."], "outcome": "The top is a saddle that was converged on DFT's forces, with a negative curvature along its mode. DFT relaxations from its two sides gave the structures before and after it. Those could stop at 0.05 eV/Å, so either may be a shelf and no true minimum. It's the highest point of a path of several stages, not all of which DFT followed. The saddle's mode hardly changes the reacting Co–Cl or Cl–Zn distance, so it's mainly another motion, such as a turn, a slide or an approach to the slab.", "top_above_the_reactants_eV": {"rev-vdW-DF2": 0.41, "r²SCAN+rVV10": 0.16, "optB88-vdW": 0.38, "RPBE": -0.04, "range": "0.45 eV, 182% of their mean size (0.25 eV without RPBE)"}, "reaction_energy_eV": {"rev-vdW-DF2": 0.36, "r²SCAN+rVV10": 0.13, "optB88-vdW": 0.32, "RPBE": -0.36, "range": "0.72 eV, 246% of their mean size (0.23 eV without RPBE)", "signs": "differ, but only by RPBE's"}, "rates": {"about": "By transition-state theory, at kT/h over the highest in free energy of the top and the two sides, with no tunnelling, diffusion or count of equivalent paths. Where two fragments meet, a constant is per site, and is to be multiplied by both coverages. The adsorbate's atoms vibrate harmonically on a rigid slab, with imaginary modes and those under 50 cm⁻¹ raised to that, which understates the entropy of what is loosely bound.", "°C": [200, 300, 400], "forward": {"rev-vdW-DF2_zero_point_change_to_the_top_eV": -0.01, "rev-vdW-DF2_prefactor_over_the_top_at_300_°C_per_s": "5.7e+12", "log10_rate_constant_per_s": {"rev-vdW-DF2": [8.5, 9.2, 9.8], "r²SCAN+rVV10": [11.1, 11.4, 11.6], "optB88-vdW": [8.8, 9.5, 10.0], "RPBE": [13.0, 13.1, 13.1], "range": [4.5, 3.9, 3.3], "range_without_RPBE": [2.6, 2.2, 1.8]}}, "backward": {"rev-vdW-DF2_zero_point_change_to_the_top_eV": 0.0, "rev-vdW-DF2_prefactor_over_the_top_at_300_°C_per_s": "9.4e+11", "log10_rate_constant_per_s": {"rev-vdW-DF2": [11.5, 11.6, 11.6], "r²SCAN+rVV10": [11.7, 11.7, 11.8], "optB88-vdW": [11.4, 11.5, 11.6], "RPBE": [8.4, 9.1, 9.6], "range": [3.3, 2.6, 2.2], "range_without_RPBE": [0.3, 0.2, 0.2]}}}, "in_rev-vdW-DF2": {"apart": {"CoCl2*": "Co to 4 Co; Cl to 1 Co (×2)", "Zn*": "Zn to 3 Co", "CoCl*": "Co to 3 Co", "ZnCl*": "Zn to 3 Co"}, "along_the_path": {"before": {"eV_against_the_top_on_the_structures_mesh": -0.53, "parting_Co1–Cl3_Å": 2.31, "forming_Cl3–Zn4_Å": 2.29, "bonded": "Co to 4 Co; Cl to 1 Co; Zn to 3 Co"}, "top": {"eV_against_the_top_on_the_structures_mesh": 0.0, "parting_Co1–Cl3_Å": 5.01, "forming_Cl3–Zn4_Å": 2.12, "bonded": "Co to 4 Co; Cl to 1 Co; Zn to 3 Co"}, "after": {"eV_against_the_top_on_the_structures_mesh": -0.02, "parting_Co1–Cl3_Å": 5.42, "forming_Cl3–Zn4_Å": 2.12, "bonded": "Co to 4 Co; Cl to 1 Co; Zn to 3 Co"}}, "at_the_top": {"bonds_to_the_slab_Å": {"Co1–Co(s)": [2.21, 2.21, 2.63, 2.67], "Cl2–Co(s)": [2.35], "Zn4–Co(s)": [2.44, 2.45, 2.89]}, "own_bonds_Å": {"Co1–Cl2": 2.2, "Cl3–Zn4": 2.12}, "bader_charge_e": -0.18, "bader_charges_e": {"Co1": 0.33, "Cl2": -0.49, "Cl3": -0.55, "Zn4": 0.53}, "work_function_eV": {"clean": 5.21, "with_it": 5.99}, "d_band_centre_of_the_bonded_atoms_when_clean_eV": -1.39, "moment_of_the_cell_μB": {"clean": 106.89, "with_it": 108.36}, "largest_move_of_a_slab_atom_Å": 0.18, "wavenumbers_cm-1": "30i 33 37 39 41 66 133 141 148 219 308 401", "structure_Å": "Co1 0.00 0.00 1.72; Cl2 1.77 -1.02 2.52; Cl3 -3.77 2.17 4.20; Zn4 -3.79 2.19 2.08; Co(s) -1.85 1.07 0.13; Co(s) -0.70 -1.13 -0.04; Co(s) 0.63 1.17 -0.04; Co(s) 1.85 -1.07 0.17; Co(s) -4.33 1.06 -0.02; Co(s) -5.55 3.20 0.03; Co(s) -3.08 3.22 -0.02"}}, "notes": ["In RPBE the top lies below the reactants or the products, so the barrier is only the rise to the higher of those."], "run_times": ["a search for a fragment's poses with the learned potential PET-MAD (67 atoms): 636 s on 16 vCPUs (Intel Xeon).", "a search for a step's saddles with the learned potential PET-MAD (68 atoms): 3,837 s on 16 vCPUs (AMD EPYC).", "rev-vdW-DF2 search for a saddle and its ends in our DFT code, with the learned potential PET-MAD choosing the steps (68 atoms): 6,867 s on 16 vCPUs (Intel Xeon).", "rev-vdW-DF2 relaxation of a slab in our DFT code (64 atoms): 82 s on 16 vCPUs (Intel Xeon).", "rev-vdW-DF2 single point on a slab in our DFT code, with a search for lower electronic states, 3 runs (64 to 68 atoms): 138 to 294 s each on 16 vCPUs (Intel Xeon).", "r²SCAN+rVV10 single point on a slab in our DFT code, with a search for lower electronic states, 2 runs (64 to 68 atoms): 241 to 552 s each on 16 vCPUs (AMD EPYC, Intel Xeon).", "optB88-vdW single point on a slab in our DFT code, with a search for lower electronic states, 2 runs (64 to 68 atoms): 277 to 285 s each on 16 vCPUs (Intel Xeon).", "RPBE single point on a slab in our DFT code, with a search for lower electronic states, 2 runs (64 to 68 atoms): 124 to 157 s each on 16 vCPUs (AMD EPYC).", "searches for saddles and their ends with a learned potential, and not DFT (68 atoms): 31 s on one shared H100.", "rev-vdW-DF2 force constants of an adsorbate by finite differences in our DFT code (68 atoms): 1,162 s on 16 vCPUs (Intel Xeon)."]}